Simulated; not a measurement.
{"formula": "LaMg3Rh", "space_group": "P2_1/m", "property": "relaxed structure and formation energy", "method": {"name": "r²SCAN", "program": "dft", "known_error": "On alloys and other crystals with few anions or none in our tests, it missed measured formation enthalpies by 0.05 eV per atom and volumes by 1.5% on average. Its competing phases and elements may have used any of our builds. Put on one zero, their energies agreed within 0.13 meV per atom in nine of ten, but about one magnetic run in fifty ended in another state."}, "notes": ["A learned potential took the relaxation's first steps, and DFT finished it. No distortion of lower symmetry was looked for, except any that an order of spins or orbitals brings, so the crystal may be unstable against one.", "The hull is built from a list of measured and predicted phases of these elements, in the same method. Most of those were relaxed by a learned potential and then loosely by DFT, which in a few left the potential's cell as it was.", "In our tests the cohesive energies of 22 transition metals missed by 0.4 eV per atom on average, and a compound carries its elements' errors in proportion.", "The states at the Fermi level are averaged over about 0.1 eV.", "A label such as Mg1 counts that element's sites, in the structure's order.", "The formation energy is relative to double hcp La, hcp Mg and fcc Rh.", "Our list of phases has no other structure of this formula, so none was compared."], "structure": {"cell": {"a": 5.503, "b": 6.034, "c": 7.374, "beta": 107.66}, "sites": [["La", "2e", 0.0893, 0.25, 0.4037], ["Mg", "2e", 0.0336, 0.25, 0.8868], ["Mg", "4f", 0.4801, 0.5036, 0.2028], ["Rh", "2e", 0.6733, 0.25, 0.5218]], "relaxed_in": "r²SCAN", "before_relaxation": {"source": "a calculated one from the Alexandria database", "space_group": "P2_1/m", "cell": {"a": 5.532, "b": 6.046, "c": 7.405, "beta": 108.44}, "sites": [["La", "2e", 0.0908, 0.25, 0.3996], ["Mg", "2e", 0.0366, 0.25, 0.8846], ["Mg", "4f", 0.4813, 0.5037, 0.2023], ["Rh", "2e", 0.6705, 0.25, 0.5238]]}}, "values": {"formation_energy_eV_per_atom": -0.371, "energy_above_hull_meV_per_atom": 24, "cohesive_energy_eV_per_atom": 3.27, "band_gap_eV": 0.0, "states_at_fermi_level_per_eV_per_atom": 0.45, "unenhanced_sommerfeld_coefficient_mJ_per_K2_per_mol_of_atoms": 1.07, "density_g_per_cm3": 4.48, "volume_Å3_per_atom": 23.33, "magnetic_order": "none", "dimensions_of_bonding": 3, "is_polar": false, "nearest_neighbours_Å": {"La–Rh": 2.69, "Mg–Rh": 2.74}, "neighbours": {"La": "4 Rh (1 at 2.69, 1 at 3.06 and 2 at 3.27 Å), 10 Mg at 3.33 to 3.73 Å and 2 La at 3.60 Å", "Mg1": "1 Rh at 2.82 Å, 8 Mg at 3.08 to 3.52 Å and 4 La (2 at 3.64, 1 at 3.67 and 1 at 3.73 Å)", "Mg2": "2 Rh at 2.74 and 2.84 Å, 6 Mg at 2.97 to 3.30 Å and 3 La (1 at 3.33, 1 at 3.47 and 1 at 3.57 Å)", "Rh": "4 La (1 at 2.69, 1 at 3.06 and 2 at 3.27 Å) and 5 Mg (2 at 2.74, 1 at 2.82 and 2 at 2.84 Å)"}, "shortest_distances_of_other_pairs_Å": {"Rh–Rh": 3.53}, "lowest_mixture_of_other_formulas": [{"formula": "LaMg4Rh", "space_group": "Pmma", "share_of_atoms": 0.8, "formation_energy_eV_per_atom": -0.338, "structure_is_from": "Alexandria"}, {"formula": "LaMgRh", "space_group": "Pnma", "share_of_atoms": 0.2, "formation_energy_eV_per_atom": -0.62, "structure_is_from": "the Materials Project"}], "energy_above_that_mixture_meV_per_atom": 24}, "notes_on_the_results": {"notes": ["The relaxed crystal is itself among the listed phases, one from Alexandria.", "No lower state came from starting with parallel spins."]}, "run_times": {"relaxation_and_ground_state": ["The learned potential PET-MAD, first guess at the structure, which DFT may not use (10 atoms): 12 s on 4 vCPUs (AMD EPYC).", "r²SCAN single point, 5 runs (10 atoms): from 7 s (150 k-points, light settings) to 23 s (420 k-points) on 4 vCPUs (Intel Xeon 6975P-C), summing to 81 s.", "r²SCAN relaxation (10 atoms, 160 k-points, 6 steps): 2.4 min on 4 vCPUs (AMD EPYC 7571).", "r²SCAN single point with band energies (10 atoms, 200 k-points, bands at 292 k-points): 3 s on one H100 GPU.", "Together these used 16 vCPU-minutes and 3 s of an H100."]}}